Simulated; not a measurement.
{"formula": "AcI2Cl", "space_group": "Cmcm", "property": "effective masses", "method": {"name": "r²SCAN+rVV10 without spin–orbit coupling or phonons, as the bare bands' conductivity masses, averaged over each edge's carriers at 300 K", "program": "The DFT code and BoltzTraP2 26.3.1", "known_error": "In our tests against HSE06 with spin–orbit coupling, r²SCAN's mean masses were 8% off for the electrons of 12 semiconductors and 13% off for the holes of nine, which were mostly too light."}, "notes": ["The layers lie in the ac plane.", "A carrier's mass is the harmonic mean over directions.", "The distance to the next band is the least at one k-point, among the states within 0.1 eV of the edge.", "Spin–orbit coupling on its heavy atoms can change the masses markedly.", "Coordinates of k are in the reciprocal axes of the conventional cell.", "The remaining notes are on the crystal's structure and ground state.", "The gap of a halide in r²SCAN+rVV10 is typically 25 to 35% too narrow, by our tests.", "With spin–orbit coupling a gap in r²SCAN+rVV10 is usually too narrow, so it needn't be nearer the real one than the gap without."], "structure": {"cell": {"a": 4.454, "b": 13.826, "c": 10.103}, "sites": [["Ac", "4c", 0, 0.2373, 0.25], ["I", "8f", 0, 0.1354, 0.5622], ["Cl", "4c", 0, 0.6037, 0.25]], "relaxed_in": "r²SCAN+rVV10", "starting_structure": "a calculated one from the Alexandria database"}, "values": {"electron_mass_mₑ": 1.1, "electron_masses_by_direction_mₑ": {"along a": 0.94, "along b": 1.0, "along c": 1.5}, "electron_mass_within_layers_mₑ": 1.1, "electron_density_of_states_mass_mₑ": 1.1, "effective_density_of_conduction_states_at_300_K_per_cm3": 2.9e+19, "conduction_bottom_at": "zone-boundary point k = (0, 1, 0)", "distance_to_the_next_conduction_band_eV": 0.16, "hole_mass_mₑ": 2.1, "hole_masses_by_direction_mₑ": {"along c": 1.5, "along b": 2.1, "along a": 3.4}, "hole_mass_within_layers_mₑ": 2.1, "hole_density_of_states_mass_mₑ": 4.5, "effective_density_of_valence_states_at_300_K_per_cm3": 2.4e+20, "valence_top_at": "near k = (0.12, 0, 0.05)", "distance_to_the_next_valence_band_eV": 0.0}, "ground_state": {"method": "r²SCAN+rVV10", "program": "dft", "energy_above_hull_meV_per_atom": 41, "magnetic_order": "none"}, "run_times": {"this_property": ["r²SCAN+rVV10 single point with band energies, 2 runs (8 atoms, 45 k-points): 31 s (bands at 1 k-point) and 41 s (bands at 40 k-points) on 4 vCPUs (Intel Xeon).", "r²SCAN+rVV10 single point with band energies, 5 runs (8 atoms, 45 k-points): from 31 s (bands at 250 k-points) to 55 s (bands at 200 k-points) on 16 vCPUs, summing to 3.5 min.", "BoltzTraP2, band interpolation and Boltzmann transport (8 atoms, 7 bands, 626 irreducible k-points): 16 s on 4 vCPUs (AMD EPYC).", "Together these used 62 vCPU-minutes."]}}